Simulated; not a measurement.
{"formula": "HfCu3Zn", "space_group": "P2_1/m", "property": "Bader charges", "method": {"name": "r²SCAN, with Bader's analysis of the density", "program": "our DFT code", "known_error": "In our tests on over 100 crystals, our DFT code's and VASP's mean charges of an element differed by 0.01 e in the median, and by about 0.3 e at most, in perchlorates, where our DFT code's match a calculation with all the electrons."}, "notes": ["Sites are numbered by element in the order of the structure's list, and are given only where an element's atoms differ by 0.05 e or more.", "A Bader charge is not an oxidation state: in a salt it's usually smaller, and in an alloy it also counts how the atoms share the space.", "Our own script averages the atoms' charges, and gives any maximum of the density on a bond between two like atoms of a non-metal or metalloid to those atoms.", "Electrons between the atoms, as in an electride, count as an atom's unless the density has a maximum there.", "The values leave out spin–orbit coupling."], "values": {"mean_charges_e": {"Hf": 1.62, "Cu": -0.54, "Zn": 0.01}, "charges_of_unlike_sites_e": {"Cu1": -0.64, "Cu2": -0.53, "Cu3": -0.46}, "mean_basin_volumes_Å3": {"Hf": 14.1, "Cu": 14.1, "Zn": 13.4}}, "structure": {"cell": {"a": 5.388, "b": 4.113, "c": 6.682, "beta": 109.54}, "sites": [["Hf", "2e", 0.1846, 0.25, 0.1935], ["Cu", "2e", 0.1537, 0.25, 0.7856], ["Cu", "2e", 0.4881, 0.25, 0.6174], ["Cu", "2e", 0.6372, 0.25, 0.0203], ["Zn", "2e", 0.8096, 0.25, 0.4313]], "relaxed_in": "r²SCAN", "starting_structure": "a calculated one from the Alexandria database"}, "ground_state": {"method": "r²SCAN", "program": "our DFT code", "energy_above_hull_meV_per_atom": 44, "magnetic_order": "none"}, "run_times": {"this_property": ["Our DFT code, r²SCAN single point with Bader charges (10 atoms, 630 k-points): 30 s on 16 vCPUs (AMD EPYC)."]}}